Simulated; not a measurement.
{"property": "capture of carriers at a defect's level", "host": "β-Si₃N₄", "formula": "Si3N4", "space_group": "P6_3/m", "defect": "O on a site of N next to O on a site of N", "symbol": "O_N–O_N", "level": "(+1/0)", "series": ["Capture at the levels of O_N–O_N in β-Si₃N₄", "Capture at the (+1/0) level of O_N in β-Si₃N₄, alone and with a neighbouring defect"], "method": "Every value is calculated by DFT, and not measured, in our plane-wave PAW DFT code. Each is under its method's name: the screened hybrid HSE06; DD-r²SCAN, which is r²SCAN with a share of 1/ε∞ = 0.248 of unscreened exact exchange; the middle-range hybrid HISS; or plain r²SCAN, whose gap is too narrow. The cell has 168 sites, on r²SCAN's lattice, with one mean-value k-point and smooth cutoffs centred on 510 eV (HSE06 and HISS) and 540 eV (DD-r²SCAN and r²SCAN). Each charge's start came from a search of many sites, shapes and spins in r²SCAN and HSE06, on an earlier build. HSE06 relaxed those starts. To find two states that a downhill path joins, one charge's structure is then given the other charge and relaxed. Each method relaxed both states at those spins, and followed each along the line through the minima, with closed shells kept unpolarised. Lower electronic states were searched for at both minima's structures, and not at the other points. The points take a looser SCF tolerance than the default, which moved a test's energy by under 0.2 meV. Where the carrier leaves its orbital on the defect, the difference of the two curves is extended as a straight line. Levels have Kumagai and Oba's correction (Phys. Rev. B 89, 195205), and count from that method's own band edges. The ions beyond the cell are added, as a second vibration that a point charge displaces, to the relaxation energies, Huang–Rhys factors, light, barriers and cross-sections. Cross-sections follow Alkauskas, Yan and Van de Walle (Phys. Rev. B 90, 075202), on each method's anharmonic curves. All take HSE06's electron–phonon coupling with the bands within 26 meV of the edge, uncorrected for the cell's charge, and a point charge's Sommerfeld factor at HSE06's harmonic mean mass. That analysis is by our own code. There is no spin–orbit coupling, dispersion term, vibrational entropy or narrowing of the gap by vibrations.", "lab_check": {"result": "This kind missed most of the marks that were set before it was compared with measurements. Only its levels passed. The figures are HSE06's, mostly for Si, Ge and GaN, and no gate oxide or silicon nitride was checked.", "levels": "Passed in HSE06 and DD-r²SCAN, and missed in the other two. 55 of 57 were found, and missed by 0.13 eV on average (10% of the gap), and by up to 0.67. DD-r²SCAN's missed by 0.13, HISS's by 0.18 and r²SCAN's by 0.28. Differences within a host missed by 0.14 eV, which is 90% of their mean size, though those over 0.2 eV had the right sign in 93% of pairs. The only three in oxides (Ga₂O₃ and ZnO) were all about 0.4 eV too shallow (34 to 71% of their depth). HSE06's gaps of GaN and AlN are 8% too narrow, and the other hybrids' 5 to 16% too wide. Oxides' gaps may be further off.", "relaxation_energies": "Missed. 20 were too large by 0.17 eV on average (53% of the measured mean), as an offset and not a factor, and the other hybrids' were larger still. In GaN about 0.07 eV of that comes from how the measured ones are defined. Changes within a host were good to 28%, and those over 0.1 eV had the right sign in 96% of pairs. Ten phonon energies were 37% too low, largely as they leave out the ions beyond the cell.", "light": "Missed. All 16 energies were too low, by 0.45 eV on average (17%; DD-r²SCAN's missed by 12% and HISS's by 11%) and by up to 1.3 in ZnO, though changes over 0.2 eV within a host all had the right sign. Ten widths in GaN were within 11% on average, but their order was unreliable.", "cross_sections": "Missed badly. 30 of 44 got a value. The 16 that release under three times their relaxation energy were off by a median factor of 10, and by up to 10⁵. The other 14 were off by a median factor of about 6,000, and by up to 10¹⁰ or more, nearly all too low, as were all 7 at attractive centres.", "barriers": "Missed. The cross-sections' own had a value for only 11, which missed by 0.02 eV on average, or as much as their size. Of the 16 classical barriers on the curves, 8 were under 0.1 eV, and the rest were 0.12 to 2.3 eV. So a high barrier or a small cross-section here doesn't show that the real capture is slow."}, "known_error": "A random sample, of 69 levels of 25 defects, was repeated in HSE06 in a cell about twice as large, at one k-point. In gaps over 2 eV the levels moved by 0.3% of the gap on average, the relaxation energies by 1.5% of their mean and the barriers by 5% of theirs. In narrower gaps those were 1.3%, 7% and 27%, the last mostly in a few cases. Cross-sections typically moved under twofold, but at worst by over 10⁵ (in Ge). By the later, fuller set of those repeats, about one in nine distances between the minima, and one in seven Huang–Rhys factors, moved by 10% or more. Searching 26 crossings in all coordinates changed their barriers by about 20% of their mean, and lowered 5 by over 0.1 eV. In a small cell, VASP's HSE06 repeated 172 sums of the two relaxation energies to 0.3% of their mean in the wider gaps, and to 0.5% in the narrower. In one more it ended in another electronic state, and was 55% higher. A barrier that rests on an extended curve is rough. Searching 61 defects again, with three times the random moves, found a lower state at 7 of their 183 stable charges (4%).", "definitions": "Q is the mass-weighted distance along the straight line from the higher charge's minimum (x = 0) to the lower's (x = 1). A charge's relaxation energy is its energy at the other's structure above its own minimum. Its phonon energy is from the cell's curvature along Q about that minimum, and its Huang–Rhys factor counts the phonons in its relaxation. A barrier on the curves is the least classical energy at which the two states meet, with the carrier at its band's edge. Tunnelling or a crossing off the line can make a real activation energy far lower, and a repulsive centre's field adds to it. Marcus's is (released − λ)²/4λ, for the mean relaxation energy λ, where the two are within twofold. A capture is inverted if it releases more than the final charge's relaxation energy. Light's energies are vertical ones, between the level and that band's edge. They're given where they lie in the gap and both charges keep the carrier on the defect, and don't show that it glows. A width is at half height, for a Gaussian. It takes one vibration along the line for all those in the cell, and so is narrower than they would give wherever soft and stiff ones both take part. A cross-section is for direct capture by many phonons alone, into one final structure, and is the coefficient over √(3kT/m), with the density-of-states mass. It leaves out capture through excited or hydrogen-like states, other vibrations, Auger capture and light, so a real one can be far larger. The carrier is taken to be in its band, though many oxides trap holes by themselves. A host's atom between the sites, with an empty site beside it, has sometimes just swung aside by about 1 Å, with its bonds whole. A small v is a vacancy.", "notes_with_values_in_HSE06_unless_they_name_another_method": ["Some of these results are doubtful; see the notes after them."], "band_gap_eV": {"HSE06": 5.77, "DD-r²SCAN": 6.95, "HISS": 6.62, "r²SCAN": 4.99}, "level_above_valence_band_eV": {"HSE06": 2.32, "DD-r²SCAN": 3.02, "HISS": 2.93, "r²SCAN": 1.81}, "distance_between_the_minima_u½Å": {"HSE06": 2.59, "DD-r²SCAN": 2.65, "HISS": 2.68, "r²SCAN": 2.54}, "longest_move_of_an_atom_Å": {"HSE06": 0.42, "DD-r²SCAN": 0.43, "HISS": 0.44, "r²SCAN": 0.42}, "part_of_each_relaxation_energy_from_ions_beyond_the_cell_eV": 0.21, "states": [{"charge": 1, "net_spin_μB": 1, "structure_in_HSE06": "One Si lies between the sites, with 2 N at 1.71 to 1.72 Å and 1 O at 1.84 Å. One O lies on a 3-fold site of N, with 2 Si at 1.64 Å. One O lies on a 3-fold site of N, with 3 Si at 1.77 to 1.84 Å. A 4-fold site of Si is empty, 1.24 Å from the Si, 1.93 Å from the O and 1.82 Å from the O.", "relaxation_energy_eV": {"HSE06": 1.42, "DD-r²SCAN": 1.5, "HISS": 1.55, "r²SCAN": 1.36}, "phonon_energy_meV": {"HSE06": 49, "DD-r²SCAN": 50, "HISS": 51, "r²SCAN": 48}, "Huang_Rhys_factor": {"HSE06": 26.0, "DD-r²SCAN": 27.0, "HISS": 28.0, "r²SCAN": 25.0}}, {"charge": 0, "net_spin_μB": 0, "structure_in_HSE06": "One Si lies between the sites, with 2 N at 1.77 to 1.79 Å. One O lies on a 3-fold site of N, with 2 Si at 1.64 Å. One O lies on a 3-fold site of N, with 2 Si at 1.67 to 1.69 Å. A 4-fold site of Si is empty, 1.64 Å from the Si, 1.94 Å from the O and 1.95 Å from the O.", "relaxation_energy_eV": {"HSE06": 1.55, "DD-r²SCAN": 1.62, "HISS": 1.68, "r²SCAN": 1.49}, "phonon_energy_meV": {"HSE06": 40, "DD-r²SCAN": 40, "HISS": 40, "r²SCAN": 40}, "Huang_Rhys_factor": {"HSE06": 36.0, "DD-r²SCAN": 37.0, "HISS": 38.0, "r²SCAN": 34.0}}], "electron_capture": {"reaction": "O_N–O_N(+1) + e⁻ → O_N–O_N(0)", "centre": "attractive", "energy_released_eV": {"HSE06": 3.45, "DD-r²SCAN": 3.94, "HISS": 3.69, "r²SCAN": 3.18}, "Marcus's_barrier_eV": {"HSE06": 0.65, "DD-r²SCAN": 0.9, "HISS": 0.67, "r²SCAN": 0.54}, "emitted_light_eV": {"HSE06": 1.9, "DD-r²SCAN": 2.31, "HISS": 2.01, "r²SCAN": 1.69}, "its_width_at_0_K_eV": {"HSE06": 0.66, "DD-r²SCAN": 0.67, "HISS": 0.68, "r²SCAN": 0.65}, "absorbed_light_that_frees_the_carrier_eV": {"HSE06": 4.87, "DD-r²SCAN": 5.44, "HISS": 5.24, "r²SCAN": 4.55}, "doubts_on_the_cross_section": "An attractive centre often captures much faster through its hydrogen-like states.", "direct_multiphonon_cross_section_at_300_K_cm²": {"HSE06": 2.3e-20, "DD-r²SCAN": 8.7e-23, "HISS": 8.1e-21, "r²SCAN": 2e-19}, "its_range_among_the_hybrids_in_decades": 2.4, "in_HSE06": {"coupling_eV_per_u½Å": 0.015, "coupling_taken_at": "O_N–O_N(0)", "Sommerfeld_factor_at_300_K": 14.0, "coefficient_at_300_K_cm³_per_s": 3.2e-13, "cross_section_cm²": {"150 K": 1.7e-20, "450 K": 5.6e-20}, "its_activation_energy_near_300_K_eV": 0.04}}, "hole_capture": {"reaction": "O_N–O_N(0) + h⁺ → O_N–O_N(+1)", "centre": "neutral", "energy_released_eV": {"HSE06": 2.32, "DD-r²SCAN": 3.02, "HISS": 2.93, "r²SCAN": 1.81}, "barrier_on_the_curves_eV": {"r²SCAN": 0.06}, "Marcus's_barrier_eV": {"HSE06": 0.12, "DD-r²SCAN": 0.34, "HISS": 0.27, "r²SCAN": 0.03}, "emitted_light_eV": {"HSE06": 0.9, "DD-r²SCAN": 1.51, "HISS": 1.38, "r²SCAN": 0.44}, "its_width_at_0_K_eV": {"HSE06": 0.57, "DD-r²SCAN": 0.58, "HISS": 0.59}, "absorbed_light_that_frees_the_carrier_eV": {"HSE06": 3.87, "DD-r²SCAN": 4.64, "HISS": 4.61, "r²SCAN": 3.3}, "direct_multiphonon_cross_section_at_300_K_cm²": {"HSE06": 1.6e-17, "DD-r²SCAN": 1.9e-20, "HISS": 1.3e-19, "r²SCAN": 4.5e-16}, "its_range_among_the_hybrids_in_decades": 2.9, "in_HSE06": {"coupling_eV_per_u½Å": 0.01, "coupling_taken_at": "O_N–O_N(+1)", "Sommerfeld_factor_at_300_K": 1.0, "coefficient_at_300_K_cm³_per_s": 1.9e-10, "cross_section_cm²": {"150 K": 1.3e-17, "450 K": 2.5e-17}, "its_activation_energy_near_300_K_eV": 0.02}}, "agreement_between_methods": {"the_level_lies": {"in the gap's lower half": "HSE06, DD-r²SCAN, HISS and r²SCAN"}, "the_lower_barrier_on_the_curves_is": {"the hole's": "HSE06, DD-r²SCAN, HISS and r²SCAN"}, "the_electron's_capture_is": {"inverted": "HSE06, DD-r²SCAN, HISS and r²SCAN"}, "the_hole's_capture_is": {"inverted": "HSE06, DD-r²SCAN, HISS and r²SCAN"}, "range_of_λ_among_the_hybrids_as_percent_of_its_mean": 8}, "atoms_in_HSE06": {"orbital_that_takes_the_carrier": "By Löwdin's projections at x = 0.5 and one k-point, which can make like atoms differ, it has 64% on Si1 (mostly s), 10% on N1 (mostly p) and 7% on N3 (mostly p), and 1% on the half of the atoms that is furthest from the defect.", "bonds_and_near_distances_that_change_most_Å_from_+1_to_0": ["Si1–O2 1.839 → 2.346", "Si5–O2 1.794 → 1.689", "Si4–O2 1.773 → 1.669", "Si1–N2 1.719 → 1.795", "Si1–N1 1.711 → 1.772", "Si6–N1 1.752 → 1.719"], "columns": "atom | place at x = 0, in Å from the defect's middle | move to x = 1, in Å | moments at x = 0 and 1, in μB | Bader charges likewise", "nearest_atoms": ["O1 | -1.46 1.28 -0.36 | -0.01 0.01 0.00 | 0.00 0.00 | -1.69 -1.68", "O2 | 0.23 -0.91 1.13 | -0.12 -0.06 0.13 | 0.05 0.00 | -1.72 -1.68", "Si2 | -2.91 0.51 -0.36 | 0.00 0.00 0.00 | 0.00 0.00 | 3.23 3.23", "Si3 | -1.12 2.89 -0.37 | 0.00 0.00 0.00 | 0.00 0.00 | 3.23 3.23", "N1 | 1.52 1.18 -0.36 | 0.00 0.04 -0.05 | 0.10 0.00 | -2.38 -2.40", "N2 | 0.25 -0.90 -1.81 | 0.10 0.00 -0.01 | 0.05 0.00 | -2.37 -2.37", "Si4 | 0.10 0.14 2.55 | -0.01 -0.04 -0.01 | 0.01 0.00 | 3.20 3.22", "Si5 | 0.27 -2.70 1.13 | -0.02 0.06 0.00 | 0.02 0.00 | 3.20 3.22", "N3 | 1.11 -3.00 -0.35 | -0.06 -0.11 0.01 | 0.08 0.00 | -2.37 -2.39", "Si6 | 2.31 1.69 -1.83 | 0.00 0.04 -0.01 | 0.01 0.00 | 3.19 3.19"]}, "curves_in_HSE06": {"columns": "x | Q in u½Å | the cell's energy in eV above its own minimum, of O_N–O_N(+1) | of O_N–O_N(0). Brackets mark a point that the curve leaves out, as one charge's electrons are changing their state there or before it, and a dash one that wasn't obtained.", "points": ["-0.90 | -2.34 | 2.644 | 5.880", "-0.71 | -1.84 | 1.444 | 4.477", "-0.50 | -1.31 | 0.642 | 3.302", "-0.30 | -0.78 | 0.202 | 2.377", "0.00 | 0.00 | 0.000 | 1.348", "0.25 | 0.65 | 0.104 | 0.742", "0.50 | 1.30 | 0.368 | 0.324", "0.75 | 1.95 | 0.746 | 0.080", "1.00 | 2.59 | 1.210 | 0.000", "1.33 | 3.45 | 1.925 | 0.135", "1.70 | 4.40 | 2.844 | 0.592", "2.08 | 5.40 | (3.899) | 1.390", "2.50 | 6.48 | – | 2.587"]}, "host_crystal": {"primitive_cell_Å": ["0.0000 0.0000 -2.9061", "3.8027 -6.5865 0.0000", "-7.6055 0.0000 0.0000"], "supercell_matrix": [[0, 2, 1], [0, 1, -1], [-4, -1, 0]], "nearest_image_Å": 13.2, "means_over_directions_in_r²SCAN": {"optical_permittivity": 4.02, "static_permittivity": 7.75, "mean_longitudinal_optical_phonon_meV": 130}, "masses_of_one_band_and_valley_in_HSE06": {"electron": {"density_of_states": 0.71, "harmonic_mean": 0.47}, "hole": {"density_of_states": 1.0, "harmonic_mean": 0.96}}}, "notes_on_the_results": {"notes_with_values_in_HSE06_unless_they_name_another_method": ["O_N–O_N(+1) is never the lowest charge (a negative U), by at least 0.75 eV: +2 and 0 are equal at 3.06 eV from the valence band's edge, though their lowest states and its own aren't all on one kind of site.", "In the search for starts this pair at +1 lay above its separated parts at every Fermi level, so there it isn't bound, and would last only while they can't move."]}, "run_times": ["HSE06 relaxation and search for lower electronic states in our DFT code, 4 runs (168 atoms): 16 to 28 s each on one H100.", "HSE06 in our DFT code: both charges' relaxations, the points of both curves, and the searches for lower electronic states (168 atoms): 122 s on one H100.", "HSE06 relaxation of the perfect supercell, and band edges in the primitive cell, in our DFT code (168 atoms): 12 s on one H200.", "HSE06 electron–phonon couplings with the band edges in our DFT code (168 atoms): 118 s on one H100.", "DD-r²SCAN in our DFT code: both charges' relaxations, the points of both curves, and the searches for lower electronic states (168 atoms): 195 s on one H100.", "DD-r²SCAN relaxation of the perfect supercell, and band edges in the primitive cell, in our DFT code (168 atoms): 16 s on one H200.", "HISS in our DFT code: both charges' relaxations, the points of both curves, and the searches for lower electronic states (168 atoms): 164 s on one H100.", "HISS relaxation of the perfect supercell, and band edges in the primitive cell, in our DFT code (168 atoms): 27 s on one H200.", "r²SCAN in our DFT code: both charges' relaxations, the points of both curves, and the searches for lower electronic states (168 atoms): 615 s on 32 vCPUs (AMD EPYC 9755).", "r²SCAN relaxation of the perfect supercell, and band edges in the primitive cell, in our DFT code (168 atoms): 9 s on 32 vCPUs (AMD EPYC)."]}